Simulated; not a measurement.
{"formula": "RbCeCl5", "space_group": "C2/c", "property": "refractive index and optical absorption", "method": {"name": "r²SCAN+rVV10 by independent particles, moved to HSE06's gap, without excitons, local fields, phonons or spin–orbit coupling", "program": "dft", "known_error": "In our tests on 54 crystals with direct gaps over 1.2 eV, it missed the refractive index measured below the gap by 3% on average, while Abbe numbers were about a quarter too high, and absorption near the edge was often only half the measured."}, "notes": ["r²SCAN+rVV10 misplaces the f levels of Ce, so the transitions from or to them are unreliable.", "The onsets share the error of HSE06's gap. In our three tests on gaps that end in an empty f level, HSE06 without spin–orbit coupling lay 0 to 1.1 eV above the measured optical gap.", "Coordinates of k are in the reciprocal axes of the conventional cell.", "The remaining notes are on the crystal's structure and ground state.", "The gap of a halide in r²SCAN+rVV10 is typically 25 to 35% too narrow, by our tests."], "caution": "Some of these results are doubtful; see the notes after them.", "values": {"refractive_index_at_long_wavelengths": 1.84, "electronic_permittivity": 3.38, "refractive_index_at_589_nm": 1.93, "refractive_index_at_589_nm_by_polarisation": {"at 12° from c": 1.81, "along b": 1.98, "at 37° from a": 1.98}, "birefringence_at_long_wavelengths": 0.135, "birefringence_at_589_nm": 0.172, "abbe_number": 9.8, "onset_of_direct_absorption_at_1_per_μm_eV": 3.0, "onset_above_band_gap_eV": 0.05, "onset_of_direct_absorption_at_10_per_μm_eV": 3.21, "direct_absorption_at_589_nm_per_μm": 0, "efficiency_of_an_ideal_solar_cell_0.5_μm_thick_by_direct_absorption_percent": 4.5}, "structure": {"cell": {"a": 11.637, "b": 7.299, "c": 11.083, "beta": 114.5}, "sites": [["Rb", "4e", 0, 0.5049, 0.25], ["Ce", "4a", 0, 0, 0], ["Cl", "4e", 0, 0.0311, 0.25], ["Cl", "8f", 0.1222, 0.3062, 1.0439], ["Cl", "8f", 0.2013, 0.1872, 0.6181]], "relaxed_in": "r²SCAN+rVV10", "starting_structure": "a calculated one from the Alexandria database"}, "ground_state": {"method": "r²SCAN+rVV10", "program": "dft", "energy_above_hull_meV_per_atom": 54, "magnetic_order": "none"}, "notes_on_the_results": {"notes": ["Every transition is moved up by 1.27 eV, which makes the least direct gap 2.96 eV, as in HSE06. That is also its band gap, to within 0.02 eV.", "The transition across r²SCAN+rVV10's least direct gap, at a point near k = (0.56, 0.37, −0.13), is forbidden or nearly so: its Kane energy 2|p|²/m is under 0.01 eV. No transition at that point up to 3.0 eV higher has a mean Kane energy of 1 eV.", "The polarisations' onsets lie close together: their spread, from where one reaches 1 per μm to where all do, is 0.04 eV.", "Up to 10 eV, the mean ε₂, smoothed by 0.1 eV, has peaks of 2.5 at 3.6 eV, 2.2 at 5.5 eV and 3.3 at 7.8 eV.", "Sunlight (AM1.5G) offers 2.1 mA/cm² above the band gap of 2.95 eV, of which a film 500 nm thick on a mirror, with no reflection at its front, absorbs 1.9. With only the radiative loss of a perfect absorber with that gap, a film's efficiency would be 4.5%.", "Spin–orbit coupling, which is left out, narrows the least direct gap by 0.15 eV, and may move the onsets by as much.", "The remaining notes are on the crystal's structure and ground state.", "The crystal's relaxation moved far from the starting structure."]}, "run_times": {"this_property": ["HSE06 single point with band energies (14 atoms, 24 k-points, bands at 4 k-points): 12 min on 16 vCPUs (AMD EPYC).", "r²SCAN+rVV10 single point with independent-particle optics (14 atoms, 48 k-points, 155 bands, k·p interpolation between the k-points): 1.8 min on 4 vCPUs (Intel Xeon).", "r²SCAN+rVV10 single point with independent-particle optics (14 atoms, 48 k-points, 1 k-point for the optics, 51 empty bands): 2.1 min on 4 vCPUs (Intel Xeon).", "Together these used 3.5 vCPU-hours."]}}